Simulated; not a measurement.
{"material": "amorphous Hf₅₆Sc₄₄ oxide", "nominal_atomic_percent": {"Hf": 20.14, "O": 64.03, "Sc": 15.83}, "how_its_cells_were_made": "The learned potential PET-MAD-S 1.6 cooled 6 melts of about 101 atoms (starting temperature 3900 to 4500 K) at 86 to 300 K/ps, with its pressure corrected to DFT's, to 45% of their starting temperature, and then to 300 K in a few ps. VASP, in r²SCAN+rVV10 without spin, then relaxed each glass's atoms and volume at 0 K. Springs kept the hot anions from pairing. So fast a quench leaves more disorder than a real glass has, and the composition may really crystallise or unmix.", "cell": "Number 5 of 6. One cell's values scatter about the glass's.", "atoms_in_the_cell": {"Hf": 20, "O": 64, "Sc": 16}, "structure": {"method": "A learned potential's quench, last relaxed in r²SCAN+rVV10 by our DFT code.", "cubic_cell_side_angstrom": 10.727, "positions_angstrom": {"Hf": [[8.23, 6.05, 6.33], [2.11, 7.92, 8.52], [7.72, 9.33, 6.62], [10.6, 8.37, 6.09], [7.67, 1.88, 8.08], [1.7, 1.18, 0.19], [7.0, 8.31, 9.76], [0.84, 9.51, 3.12], [2.94, 4.17, 4.55], [8.82, 5.6, 1.39], [0.45, 6.03, 3.93], [7.61, 3.39, 4.33], [9.19, 10.56, 0.32], [4.7, 2.67, 9.99], [4.11, 6.34, 10.7], [1.06, 7.59, 0.77], [0.27, 0.46, 7.92], [2.98, 9.35, 5.75], [5.24, 3.93, 6.67], [5.48, 10.62, 1.72]], "O": [[8.0, 1.35, 10.0], [1.36, 9.46, 7.11], [5.7, 6.74, 9.57], [10.67, 0.69, 9.91], [6.31, 5.6, 7.14], [2.46, 5.84, 3.59], [6.95, 0.31, 7.21], [4.16, 0.12, 6.21], [2.75, 2.82, 10.4], [7.15, 10.06, 4.78], [10.54, 5.88, 0.26], [7.59, 10.08, 1.92], [9.49, 2.08, 4.34], [8.17, 4.2, 0.0], [4.01, 2.59, 5.56], [6.41, 8.49, 7.86], [7.81, 6.9, 2.4], [0.9, 6.84, 7.29], [6.76, 2.6, 6.13], [8.22, 6.74, 10.29], [9.87, 9.59, 4.23], [2.23, 0.29, 8.97], [8.93, 4.34, 5.51], [10.21, 4.64, 2.79], [5.09, 4.51, 0.07], [10.7, 9.52, 1.19], [7.0, 7.56, 5.46], [4.76, 6.23, 1.93], [5.3, 8.79, 2.59], [3.73, 3.45, 8.03], [1.13, 4.64, 5.64], [6.28, 3.33, 8.62], [3.79, 5.33, 6.12], [2.35, 8.52, 2.16], [9.01, 7.67, 7.33], [1.39, 8.09, 4.73], [9.75, 6.8, 5.08], [8.64, 5.18, 8.09], [6.95, 1.65, 3.58], [3.04, 6.12, 8.85], [9.55, 1.98, 7.45], [5.71, 9.55, 10.63], [1.34, 0.8, 2.2], [9.2, 1.39, 1.81], [0.63, 4.6, 8.77], [2.05, 10.56, 4.43], [4.65, 0.5, 3.45], [3.05, 8.26, 10.33], [3.73, 3.33, 2.86], [7.49, 4.08, 2.39], [0.43, 8.01, 9.62], [1.31, 1.78, 6.85], [0.04, 7.33, 2.5], [4.76, 1.06, 8.79], [9.64, 10.07, 6.85], [5.84, 4.43, 4.46], [2.28, 5.91, 0.75], [1.46, 2.75, 4.11], [3.63, 0.34, 0.64], [8.56, 9.47, 9.57], [3.78, 8.56, 7.57], [0.52, 2.81, 0.77], [5.78, 1.98, 0.91], [4.25, 8.0, 5.01]], "Sc": [[7.73, 2.52, 0.93], [5.16, 7.23, 6.67], [5.76, 0.9, 5.17], [8.54, 0.38, 3.57], [10.59, 2.95, 5.84], [7.03, 8.34, 3.41], [0.01, 2.56, 2.66], [5.35, 4.35, 2.3], [3.28, 1.56, 7.37], [2.08, 5.0, 7.48], [7.04, 5.17, 9.35], [2.89, 1.39, 3.44], [10.05, 6.3, 8.98], [4.05, 10.09, 9.62], [3.73, 7.48, 3.12], [1.26, 4.38, 10.62]]}}, "density": {"method": "The volume that VASP's r²SCAN+rVV10 gave after the learned potential's quench.", "known_error": "It was 4% from the measured density (root mean square) in 45 oxide glasses and dense films.", "g_per_cm3": 7.15}, "thermal_conductivity": {"method": "Calculated by the harmonic theory of Allen and Feldman, in r²SCAN+rVV10 without spin, by our plane-wave PAW DFT code. That relaxed the cell's atoms again at its volume, to 0.003 eV/Å, and found its force constants by perturbation theory, at 500 eV and Γ. They were interpolated to 4×4×4 wavevectors, with the long-ranged forces of the Born charges. A mode's diffusivity sums its couplings to the others by the heat flux, and we gave that sum's delta function a Gaussian's standard deviation of 1.2 meV, which is four spacings of the lower half of the modes. The modes have Bose–Einstein statistics, and the structure is frozen at every temperature. Anharmonicity, the long free paths of sound waves, any electrons' heat and a film's interfaces are left out.", "known_error": "It usually reads low, and it failed its check on films. For about 55 bulk oxide glasses at room temperature, it gave a median 0.8 of the measured value, and 0.65 to 1.1 for eight in ten. About a quarter of those were measured as diffusivities, which we multiplied by our own heat capacities. For 19 oxide and nitride films the median was 0.8 too, but that range was 0.5 to 1.6, and it predicted the changes between one laboratory's films no better than assuming none. In–Zn and In–Ga–Zn oxides read 0.45 to 0.75, and no oxide of Hf or Zr could be checked. Other temperatures are nearly unchecked, and the cold values can be much lower still, as Si₃N₄'s was at 100 K.", "at_300_k_w_per_m_k": 0.869, "along_x_y_and_z_at_300_k_w_per_m_k": [0.892, 0.857, 0.859], "by_temperature_w_per_m_k": {"100 K": 0.412, "150 K": 0.585, "200 K": 0.714, "250 K": 0.805, "300 K": 0.869, "400 K": 0.947, "500 K": 0.99, "600 K": 1.02}}, "dielectric_response": {"method": "Perturbation theory in r²SCAN+rVV10 by our DFT code, on a shifted 2×2×2 mesh, with the ions' part from the harmonic modes at Γ. One soft mode can dominate that part in a cell.", "known_error": "These weren't themselves checked against measurements. In 356 oxide cells both constants were a median 2% above those of a method in VASP, whose static constant erred by about 25% against measured oxides. That one was 1.6 to 1.8 times too high for five of nine films with much La or Zr, and only 0.4 to 0.6 of the four highest measured constants, those of Nb₂O₅, SrTa₂O₆, LaLuO₃ and a bismuth borate.", "electronic_dielectric_constant": 4.31, "static_dielectric_constant": 19.9, "mean_born_charges_e": {"Hf": 4.91, "O": -2.49, "Sc": 3.81}}, "notes_on_the_results": {"remarks": ["2 of the 6 melts showed Bragg peaks at first, and ended amorphous only when cooled again, faster."]}, "run_times": ["r²SCAN+rVV10 relaxation, perturbation theory with a field and Allen–Feldman sums in our DFT code (100 atoms): 760 s on 16 vCPUs (AMD EPYC)."]}